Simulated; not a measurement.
{"reaction": "Zn(vinyl)2 → ZnH(vinyl) + C2H2", "what": "β-Hydride elimination from vinyl in divinylzinc, in the gas", "ligands": {"vinyl": "vinyl"}, "about": "Each species is calculated as one uncharged molecule in vacuum, in its lowest form found, whatever its form in a real solid, liquid or vapour. Molecules are chosen to fill series, and some have never been made.", "series": ["β-Hydride elimination from vinyl in M(vinyl)2, in the gas", "β-Hydride elimination from X in ZnX2, in the gas", "β-Hydride elimination from vinyl in Zn(vinyl)Z, in the gas"], "method": {"program": "The DFT code, in Gaussian basis sets, with all electrons and scalar relativity (X2C).", "structures": "Shapes, conformers and spins were searched with the learned potential OrbMol-v2. The lowest few of each spin were then relaxed in PBE0-D3(BJ), which also gave the harmonic vibrations. That used x2c-TZVPPall on C and H, and the energies' basis on other atoms.", "energies": "Single points on those structures, each with a search for lower electronic states, in x2c-TZVPPall (quadruple zeta from K on) with added diffuse functions, and with no counterpoise correction. Open shells are unrestricted, and so is a singlet where that lowers it. Each species has the spin that is lowest in ωB97M-V, which is the main method. ωB97M(2) is a double hybrid.", "CCSD(T)": "On restricted Hartree–Fock orbitals, in x2c-TZVPPall, plus MP2's change on going to x2c-QZVPPall with added diffuse functions. Hf to Hg instead have cc-pwCVTZ-PP and cc-pwCVQZ-PP, with core potentials. The valence is correlated, with any shells just under it, and the rest is frozen. It isn't extrapolated to a complete basis.", "thermal_terms": "An ideal gas at 1 bar, of rigid rotors with PBE0-D3(BJ)'s unscaled harmonic vibrations. The entropy of modes under about 100 cm⁻¹ is damped by Grimme's formula. Only one conformer counts, so entropies and free energies of floppy molecules are rough. All the methods share these terms, and the spin–orbit shift.", "charges_and_bond_orders": "Intrinsic charges and spin populations come from the DFT code's own form of intrinsic atomic orbitals, and bond orders are Wiberg–Mayer indices in similar orbitals.", "spin_orbit_coupling": "Only degenerate radicals' first-order lowering is counted, from their PBE0 orbitals, or for a free atom from the DFT code's built-in PBE atom."}, "check_against_measurements": "This kind of step is unchecked, as the check had no such case. On 16 measured enthalpies of reductive elimination (of H2, CH4, SiH4 or a halogen, mostly from groups 13 and 14), ωB97M-V is off by a mean of 11 kJ/mol (3.7%), and passes the marks that were set beforehand.", "check_of_the_search": "Of 139 random reactions that were searched again, with 2.5 times the effort and other random starts, 0 of 263 species and 2 of 32 saddles came out over 4 kJ/mol lower. The largest fall in a barrier was 41 kJ/mol (13%). The reaction enthalpies moved by a mean of 0.1 kJ/mol (0.04%). That leaves out 1 whose repeat hadn't ended.", "products_less_reactants": {"enthalpy_at_298_K_kJ_per_mol": {"ωB97M-V": 159.7, "PBE0-D3(BJ)": 180.5, "r²SCAN-D4": 172.3, "ωB97M(2)": 159.5, "CCSD(T)": 162.7}, "agreement": "The 5 values agree on its sign. They span 21 kJ/mol, or 13% of ωB97M-V's.", "its_parts_kJ_per_mol": {"ωB97M-V electronic energy": 178.6, "spin–orbit shift": 0.0, "PBE0-D3(BJ) zero-point energy": -21.2, "heating to 298 K": 2.3}, "PBE0-D3(BJ)_entropy_at_298_K_J_per_mol_K": 134, "ωB97M-V_Gibbs_energy_at_1_bar_kJ_per_mol": {"298 K": 120, "500 K": 91, "700 K": 61}, "D3(BJ)_dispersion's_part_of_PBE0's_value_kJ_per_mol": 5.6}, "barrier": {"path": "One step, in the reactant's spin, in which a hydrogen moves from the ligand's β carbon to the centre, through a four-membered ring. No other mechanism was searched, and one may be faster.", "search": "It's the lowest found in 32 tries with the learned potential OrbMol-v2, refined in PBE0-D3(BJ). It was followed downhill to both sides in PBE0-D3(BJ) too.", "check_against_measurements": "This reaction counts as unchecked, as the check had too few cases like it. A check on 9 measured activation energies (of β-hydride elimination from alkyls of B, Al and Ga, and of the decay of SiH4, Si2H6 and GeH4) missed its marks, as only 5 gave a saddle in PBE0. With ωB97M-V added for such saddles, 9 of the same cases give one, and ωB97M-V is off by a mean of 10 kJ/mol (6.3%), and most on Si2H6, whose saddle lies under its products. Its changes between like molecules are 83% off, and too few are clear for a verdict.", "from_the_separate_reactants_to_the_saddle_without_tunnelling": {"enthalpy_at_298_K_kJ_per_mol": {"ωB97M-V": 234.0, "PBE0-D3(BJ)": 235.4, "r²SCAN-D4": 217.2, "ωB97M(2)": 234.9, "CCSD(T)": 235.9}, "agreement": "The 5 values agree on its sign. They span 19 kJ/mol, or 8% of ωB97M-V's.", "its_parts_kJ_per_mol": {"ωB97M-V electronic energy": 253.3, "spin–orbit shift": 0.0, "PBE0-D3(BJ) zero-point energy": -19.1, "heating to 298 K": -0.2}, "PBE0-D3(BJ)_entropy_at_298_K_J_per_mol_K": -7, "ωB97M-V_Gibbs_energy_at_1_bar_kJ_per_mol": {"298 K": 236, "500 K": 237, "700 K": 237}, "D3(BJ)_dispersion's_part_of_PBE0's_value_kJ_per_mol": -1.2}, "saddle_in_PBE0-D3(BJ)": {"imaginary_wavenumber_cm⁻¹": 722, "breaking": [{"bond": "C–H", "length_Å": 1.819, "order": 0.34}, {"bond": "Zn–C", "length_Å": 2.071, "order": 0.14}], "forming": [{"bond": "Zn–H", "length_Å": 1.613, "order": 0.21}], "moving_hydrogen's_intrinsic_charge_e": -0.41, "centre's_intrinsic_charge_e": 1.36, "atoms_Å": "Zn 0.000 0.000 0.000; C -1.711 -1.079 0.623; C -1.219 -0.477 1.605; H -2.418 -1.714 0.128; H -0.898 -0.899 -0.994; H -1.330 -0.293 2.656; C 2.226 1.284 -1.280; C 1.562 1.093 -0.142; H 1.921 0.827 -2.216; H 3.114 1.912 -1.331; H 1.946 1.594 0.745"}}, "rates": {"method": "Transition-state theory for this one path, with no tunnelling or recrossing. It's capped where the step or its reverse would outrun the collisions of hard spheres 5 Å across. It's the forward rate alone, in the high-pressure limit, so a small molecule at a reactor's pressure can be far slower, and a surface far faster. The rates aren't checked against measurements, and an error of 10 kJ/mol changes one 8-fold at 300 °C. The methods share their entropies, whose error can be tenfold too, and isn't in the spread.", "200 °C": {"log10_of_the_rate_per_s": {"ωB97M-V": -13.1, "PBE0-D3(BJ)": -13.3, "r²SCAN-D4": -11.3, "ωB97M(2)": -13.2, "CCSD(T)": -13.3}, "spread_across_methods_in_powers_of_ten": 2.1, "in_ωB97M-V": {"set_by": "the saddle", "ΔH_kJ_per_mol": 235, "log10_of_the_prefactor_of_exp(−ΔH/RT)_per_s": 12.8}}, "300 °C": {"log10_of_the_rate_per_s": {"ωB97M-V": -8.5, "PBE0-D3(BJ)": -8.6, "r²SCAN-D4": -7.0, "ωB97M(2)": -8.6, "CCSD(T)": -8.7}, "spread_across_methods_in_powers_of_ten": 1.7, "in_ωB97M-V": {"set_by": "the saddle", "ΔH_kJ_per_mol": 235, "log10_of_the_prefactor_of_exp(−ΔH/RT)_per_s": 12.9}}, "400 °C": {"log10_of_the_rate_per_s": {"ωB97M-V": -5.2, "PBE0-D3(BJ)": -5.3, "r²SCAN-D4": -3.9, "ωB97M(2)": -5.3, "CCSD(T)": -5.4}, "spread_across_methods_in_powers_of_ten": 1.5, "in_ωB97M-V": {"set_by": "the saddle", "ΔH_kJ_per_mol": 235, "log10_of_the_prefactor_of_exp(−ΔH/RT)_per_s": 13.1}}}, "species": [{"species": "Zn(vinyl)2", "name": "divinylzinc", "formula": "C4H6Zn", "spin": "singlet", "starts_relaxed": {"by the learned potential": 32, "by DFT, until clearly higher": 2}, "in_PBE0-D3(BJ)": {"bonds_to_the_centre": [{"ligand": "vinyl", "count": 2, "distances_Å": {"Zn–C": 1.91}, "bond_order": 0.53, "relaxed_force_constant_N_per_m": 245, "ligand's_intrinsic_charge_e": -0.6}], "angles_degrees": {"C–Zn–C": [179]}, "centre's_charge_e": {"intrinsic": 1.2, "Bader": 0.86}, "dipole_moment_D": 0.1, "highest_filled_level_eV": -7.41, "orbital_gap_eV": 6.66, "zero_point_energy_kJ_per_mol": 218.1, "entropy_at_298_K_J_per_mol_K": 352, "strongest_harmonic_infrared_bands_[cm⁻¹,km/mol]": [[609, 58], [994, 75], [3102, 47], [3118, 49], [3184, 39]], "atoms_Å": "Zn 0.000 0.000 0.000; C -2.267 -1.737 0.311; C -1.031 -1.439 0.717; H -2.835 -2.562 0.734; H -2.780 -1.174 -0.464; H -0.618 -2.074 1.501; C 1.721 1.324 -1.881; C 1.018 1.431 -0.752; H 1.765 0.405 -2.459; H 2.293 2.154 -2.291; H 1.048 2.402 -0.259"}}, {"species": "ZnH(vinyl)", "name": "hydrido(vinyl)zinc", "formula": "C2H4Zn", "spin": "singlet", "starts_relaxed": {"by the learned potential": 32, "by DFT, until clearly higher": 3}, "in_PBE0-D3(BJ)": {"bonds_to_the_centre": [{"ligand": "H", "count": 1, "distances_Å": {"Zn–H": 1.522}, "bond_order": 0.56, "relaxed_force_constant_N_per_m": 224, "ligand's_intrinsic_charge_e": -0.51}, {"ligand": "vinyl", "count": 1, "distances_Å": {"Zn–C": 1.914}, "bond_order": 0.48, "relaxed_force_constant_N_per_m": 244, "ligand's_intrinsic_charge_e": -0.6}], "angles_degrees": {"C–Zn–H": [179]}, "centre's_charge_e": {"intrinsic": 1.11, "Bader": 0.79}, "dipole_moment_D": 0.44, "highest_filled_level_eV": -7.65, "orbital_gap_eV": 6.77, "zero_point_energy_kJ_per_mol": 125.5, "entropy_at_298_K_J_per_mol_K": 286, "strongest_harmonic_infrared_bands_[cm⁻¹,km/mol]": [[487, 63], [545, 103], [575, 33], [994, 40], [1959, 206]], "atoms_Å": "Zn 0.000 0.000 0.000; H -0.343 -0.330 1.446; C 1.506 1.167 -2.154; C 0.452 0.425 -1.811; H 1.746 1.394 -3.191; H 2.189 1.589 -1.421; H -0.162 0.057 -2.633"}}, {"species": "C2H2", "name": "acetylene", "formula": "C2H2", "smiles": "C#C", "spin": "singlet"}], "run_times": ["search over shapes, conformers and spins, with the learned potential OrbMol-v2, 3 runs (4 to 11 atoms): 14 to 58 s each on 4 vCPUs (AMD EPYC).", "PBE0-D3(BJ) relaxations and vibrations, in the DFT code, 3 runs (4 to 11 atoms): 8 to 212 s each on 4 vCPUs (AMD EPYC).", "single points in four functionals, with PBE0's charges and bond orders, in the DFT code, 4 runs (4 to 11 atoms): 18 to 97 s each on 4 vCPUs (AMD EPYC).", "CCSD(T) in a triple-zeta basis, and MP2 in a quadruple-zeta one, in the DFT code, 2 runs (11 atoms): 55 to 61 s each on 16 vCPUs (AMD EPYC).", "CCSD(T) in a triple-zeta basis, and MP2 in a quadruple-zeta one, in the DFT code (7 atoms): 27 s on 8 vCPUs (AMD EPYC).", "CCSD(T) in a triple-zeta basis, and MP2 in a quadruple-zeta one, in the DFT code (4 atoms): 8 s on 4 vCPUs (AMD EPYC).", "search for the saddle point, with the learned potential OrbMol-v2 (11 atoms): 258 s on 4 vCPUs (Intel Xeon).", "PBE0-D3(BJ) saddle search and vibrations, in the DFT code (11 atoms): 340 s on 4 vCPUs (AMD EPYC)."]}